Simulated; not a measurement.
{"formula": "C11H9FN2O5", "space_group": "P-1", "property": "effective masses", "method": {"name": "r²SCAN+rVV10 without spin–orbit coupling or phonons, as the bare bands' conductivity masses, averaged over each edge's carriers at 300 K", "program": "The DFT code and BoltzTraP2 26.3.1"}, "notes": ["A carrier's mass is the harmonic mean over directions.", "The distance to the next band is the least at one k-point, among the states within 0.1 eV of the edge.", "Values are capped at 50 mₑ. A heavier mass is only rough, and the interpolation's noise can make it far too light.", "Coordinates of k are in the reciprocal axes of the conventional cell.", "The remaining notes are on the crystal's structure and ground state.", "In a crystal of molecules, the gap in r²SCAN+rVV10 was typically 35 to 45% narrower than by G₀W₀ in our tests."], "structure": {"cell": {"a": 6.751, "b": 8.51, "c": 10.298, "alpha": 68.94, "beta": 86.84, "gamma": 79.25}, "sites": [["C", "2i", 0.008, 0.397, 0.3075], ["C", "2i", 0.1688, 0.468, 0.249], ["C", "2i", 0.1662, 0.1316, 0.1159], ["C", "2i", 0.2116, 0.9699, 0.215], ["C", "2i", 0.2213, 0.1368, 0.4417], ["C", "2i", 0.3223, 0.2182, 0.0498], ["C", "2i", 0.3704, 0.3748, 0.2829], ["C", "2i", 0.4126, 0.8907, 0.2503], ["C", "2i", 0.4322, 0.0229, 0.8176], ["C", "2i", 0.4533, 0.7219, 0.3596], ["C", "2i", 0.4762, 0.8603, 0.9167], ["H", "2i", 0.0118, 0.1956, 0.0878], ["H", "2i", 0.0842, 0.8256, 0.5599], ["H", "2i", 0.0927, 0.9018, 0.2679], ["H", "2i", 0.1457, 0.5374, 0.7178], ["H", "2i", 0.2767, 0.0844, 0.7914], ["H", "2i", 0.3457, 0.4665, 0.541], ["H", "2i", 0.3571, 0.7925, 0.9695], ["H", "2i", 0.3836, 0.4244, 0.9056], ["H", "2i", 0.4776, 0.8621, 0.5916], ["O", "2i", 0.2446, 0.989, 0.5289], ["O", "2i", 0.2688, 0.3764, 0.9572], ["O", "2i", 0.3162, 0.6509, 0.427], ["O", "2i", 0.3548, 0.3491, 0.6162], ["O", "2i", 0.4737, 0.5719, 0.7658], ["N", "2i", 0.0362, 0.2342, 0.4021], ["N", "2i", 0.3805, 0.2116, 0.3798], ["F", "2i", 0.1477, 0.6279, 0.1575]], "relaxed_in": "r²SCAN+rVV10", "starting_structure": "a measured one from the Crystallography Open Database"}, "values": {"electron_mass_mₑ": 5.3, "electron_masses_by_direction_mₑ": {"at 3° from [01−1]": 2.3, "at 9° from [011]": 10, "at 2° from the normal to the bc plane": 39}, "electron_density_of_states_mass_mₑ": 6.9, "effective_density_of_conduction_states_at_300_K_per_cm3": 4.5e+20, "conduction_bottom_at": "zone-boundary point k = (0.5, 0.5, 0.5)", "distance_to_the_next_conduction_band_eV": 0.02, "hole_mass_mₑ": 12, "hole_masses_by_direction_mₑ": {"along [01−1]": 4.2, "at 17° from [011]": "over 50", "at 6° from a": "over 50"}, "hole_density_of_states_mass_mₑ": 14, "effective_density_of_valence_states_at_300_K_per_cm3": 1.4e+21, "valence_top_at": "Γ", "distance_to_the_next_valence_band_eV": 0.04}, "ground_state": {"method": "r²SCAN+rVV10", "program": "dft", "energy_above_hull_meV_per_atom": 202, "magnetic_order": "none"}, "notes_on_the_results": {"notes": ["The valence band comes within 0.02 eV of its top at the zone-boundary point k = (0.5, 0.5, 0.5) too.", "Holes, whose edge lies at Γ: 4.25 mₑ along [01−1], 150 at 17° from [011] and 520 at 6° from a, with a harmonic mean of 12.3. Their band comes within 0.02 eV of that edge at the zone-boundary point k = (0.5, 0.5, 0.5), where the gap counts as direct. Their density-of-states mass, with all bands and valleys, is 14.3 mₑ. At the edge's own wavevector, the next band lies 0.16 eV lower. Among the states within 0.1 eV of the edge, that vertical distance falls to about 0.04 eV.", "The remaining notes are on the crystal's structure and ground state.", "Its volume ends 5% smaller than in the measured structure from which it began. The calculation leaves out thermal and zero-point expansion."], "on_the_method": {"known_error": "We have no test on crystals of molecules or on bands as narrow as its electrons' and holes', whose masses depend strongly on the functional, and whose real carriers often hop as small polarons."}}, "run_times": {"this_property": ["r²SCAN+rVV10 single point with band energies, 6 runs (56 atoms, 24 k-points): from 5 s (bands at 1 k-point) to 51 s (bands at 320 k-points) on 16 vCPUs, summing to 2.2 min.", "BoltzTraP2, band interpolation and Boltzmann transport (56 atoms, 8 bands, 349 irreducible k-points): 5 s on 4 vCPUs (AMD EPYC).", "Together these used 35 vCPU-minutes."]}}